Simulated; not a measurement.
{"formula": "NpSnF6", "space_group": "Fm-3m", "property": "relaxed structure and formation energy", "method": {"name": "r²SCAN", "program": "dft", "known_error": "On compounds of Pa to Cm in our tests, with or without rVV10, it missed over 50 measured formation enthalpies by 0.07 to 0.08 eV per atom and 147 volumes by 2.2% on average."}, "notes": ["A learned potential took the relaxation's first steps, and DFT finished it. No distortion of lower symmetry was looked for, except any that an order of spins or orbitals brings, so the crystal may be unstable against one.", "The values with spin–orbit coupling rest on a further run, with no atom moved and the spins started along c. All the others leave it out. With Pa to Cm we haven't tested the coupling's effect on the formation energy against measurement, and it can differ much between functionals and between programs.", "The hull is built from a list of measured and predicted phases of these elements, in the same method. Most of those were relaxed by a learned potential and then loosely by DFT, which in a few left the potential's cell as it was.", "In our tests the cohesive energies of Th to Cm missed by up to 1 eV per atom.", "The formation energy is relative to α-Np, grey Sn and F₂ molecules.", "Our list of phases has no other structure of this formula, so none was compared.", "A partly filled 5f shell has several states in r²SCAN, and a calculation can end in one that is up to 0.1 eV per atom above the lowest, with another gap and another ranking of the magnetic orders.", "The moments on neptunium are the spins alone, without the orbital moment, which opposes the spin and is usually as large or larger. The real moments on neptunium, and their order, may be quite different, or they may vanish.", "Neptunium has no stable isotope, so this crystal is radioactive.", "Its gap is called direct or indirect in the zone of the magnetic cell, which is twice as large as the crystal's primitive cell and folds its bands. r²SCAN puts the filled 5f levels of neptunium too high and the empty ones too low, so the real gap may be much wider than r²SCAN's, as it was by 1.5 to 2 eV in our tests of three dioxides.", "With spin–orbit coupling a gap in r²SCAN is usually too narrow, so it needn't be nearer the real one than the gap without.", "r²SCAN can choose the wrong magnetic order, or give one to a crystal that really has none."], "structure": {"cell": {"a": 9.109}, "sites": [["Np", "4a", 0, 0, 0], ["Sn", "4b", 0.5, 0.5, 0.5], ["F", "24e", 0.239, 0, 0]], "relaxed_in": "r²SCAN", "before_relaxation": {"source": "a calculated one from the Alexandria database", "space_group": "Fm-3m", "cell": {"a": 9.151}, "sites": [["Np", "4a", 0, 0, 0], ["Sn", "4b", 0.5, 0.5, 0.5], ["F", "24e", 0.238, 0, 0]]}}, "values": {"formation_energy_eV_per_atom": -3.307, "energy_above_hull_meV_per_atom": 113, "cohesive_energy_eV_per_atom": 4.92, "band_gap_eV": 2.1, "gap_is_direct": true, "least_direct_gap_eV": 2.1, "density_g_per_cm3": 4.13, "volume_Å3_per_atom": 23.62, "magnetic_order": "antiferromagnetic", "kind_of_order_is_decided_in_this_method": true, "net_moment_μB_per_formula_unit": 0.0, "formation_energy_with_spin_orbit_eV_per_atom": -3.3, "band_gap_with_spin_orbit_eV": 1.92, "dimensions_of_bonding": 3, "is_polar": false, "nearest_neighbours_Å": {"Np–F": 2.18, "Sn–F": 2.38}, "neighbours": {"Np": "6 F at 2.18 Å [NpF₆ octahedron]", "Sn": "6 F at 2.38 Å [SnF₆ octahedron]", "F": "1 Np at 2.18 Å and 1 Sn at 2.38 Å"}, "lowest_mixture_of_other_formulas": [{"formula": "Sn3F8", "space_group": "P2_1/c", "share_of_atoms": 0.458, "formation_energy_eV_per_atom": -2.574, "structure_is_from": "the Materials Project"}, {"formula": "NpF3", "space_group": "P6_3cm", "share_of_atoms": 0.333, "formation_energy_eV_per_atom": -4.219, "structure_is_by_analogy": true}, {"formula": "NpF4", "space_group": "C2/c", "share_of_atoms": 0.208, "formation_energy_eV_per_atom": -4.0, "structure_is_from": "OQMD"}], "energy_above_that_mixture_meV_per_atom": 113}, "notes_on_the_results": {"notes": ["Through its 6 F, Np shares corners with 6 Sn. Through its 6 F, Sn shares corners with 6 Np."]}, "run_times": {"relaxation_and_ground_state": ["The learned potential PET-OMat, first guess at the structure, which DFT may not use (8 atoms): 7 s on 4 vCPUs (Intel Xeon).", "r²SCAN single point, 6 runs: from 5 s (8 atoms, 4×4×4 k-mesh, light settings) to 31 s (16 atoms, 32 k-points, spin-polarised, light settings) on 4 vCPUs (Intel Xeon), summing to 1.7 min.", "r²SCAN single point (16 atoms, 108 k-points, spin-polarised): 6 s on 16 vCPUs (AMD EPYC).", "r²SCAN relaxation (8 atoms, 4×4×4 k-mesh, spin-polarised, 4 steps): 12 s on 4 vCPUs (AMD EPYC).", "r²SCAN single point with band energies, 2 runs (16 atoms, 108 k-points, spin-polarised): 9 s (bands at 23 k-points) and 10 s (bands at 40 k-points) on 16 vCPUs (AMD EPYC).", "r²SCAN single point with band energies (16 atoms, 25 k-points, bands at 6 k-points, spin-polarised): 19 s on 4 vCPUs (Intel Xeon).", "r²SCAN+SOC single point with band energies, 2 runs (16 atoms, 25 k-points): 1.9 min (bands at 6 k-points) and 19 min (with a search for the band edges over many further k-points) on 16 vCPUs (Intel Xeon).", "Together these used 5.7 vCPU-hours."]}}